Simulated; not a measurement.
{"formula": "Sr2NiTeO6", "space_group": "C2/m", "property": "Bader charges", "method": {"name": "r²SCAN+U (U = 2.4 eV on Ni), with Bader's analysis of the density", "program": "our DFT code", "known_error": "In our tests on over 100 crystals, our DFT code's and VASP's mean charges of an element differed by 0.01 e in the median, and by about 0.3 e at most, in perchlorates, where our DFT code's match a calculation with all the electrons."}, "notes": ["A Bader charge is not an oxidation state: in a salt it's usually smaller, and in an alloy it also counts how the atoms share the space.", "Our own script averages the atoms' charges, and gives any maximum of the density on a bond between two like atoms of a non-metal or metalloid to those atoms.", "The values leave out spin–orbit coupling.", "The remaining notes are on the crystal's structure and ground state.", "In our tests on oxides of divalent Mn or Ni, the gap in r²SCAN with a U was mostly too narrow, by up to 1.8 eV.", "r²SCAN+U can choose the wrong magnetic order, or give one to a crystal that really has none."], "structure": {"cell": {"a": 9.681, "b": 5.584, "c": 5.648, "beta": 125.54}, "sites": [["Sr", "4i", 0.2503, 0, 0.7475], ["Ni", "2a", 0, 0, 0], ["Te", "2d", 0, 0.5, 0.5], ["O", "4i", 0.2596, 0, 0.2026], ["O", "8j", 0.0303, 0.258, 0.2915]], "relaxed_in": "r²SCAN+U (U = 2.4 eV on Ni)", "starting_structure": "a calculated one from the Materials Project"}, "values": {"mean_charges_e": {"Sr": 1.64, "Ni": 1.41, "Te": 3.43, "O": -1.35}, "mean_basin_volumes_Å3": {"Sr": 15.7, "Ni": 8.6, "Te": 8.1, "O": 12.7}}, "ground_state": {"method": "r²SCAN+U", "program": "our DFT code", "energy_above_hull_meV_per_atom": 0, "magnetic_order": "antiferromagnetic"}, "run_times": {"this_property": ["Our DFT code, r²SCAN+U single point with Bader charges (20 atoms, 192 k-points, spin-polarised): 2.1 min on 16 vCPUs (AMD EPYC)."]}}